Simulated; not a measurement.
{"formula": "Ru7B3", "space_group": "P6_3mc", "property": "vacancy", "of": {"defect": "Ru vacancy", "site": ["Ru", "6c", 0.457, 0.543, 0.4977], "charge": 0}, "method": {"name": "r²SCAN supercell, relaxed in a fixed cell", "program": "dft", "known_error": "In 25 pure metals the vacancy's energy was 0.3 eV from the measured one on average and up to 1.1 eV off; no alloy or metallic compound was checked, and of magnetic compounds only two oxides, whose O vacancies were 0.3 and 0.9 eV too high."}, "notes": ["It is in a supercell of 60 atoms that repeats every 8.8 Å.", "An element's sites are numbered in the order in which the structure lists them."], "caution": "Some of these results are doubtful; see the notes after them.", "structure": {"cell": {"a": 7.46, "c": 4.703}, "sites": [["Ru", "2b", "1/3", "2/3", 0], ["Ru", "6c", 0.1214, 0.8786, 0.1712], ["Ru", "6c", 0.457, 0.543, 0.4977], ["B", "6c", 0.1897, 0.8103, 0.7607]], "relaxed_in": "r²SCAN", "starting_structure": "a measured one from the Crystallography Open Database"}, "values": {"formation_energy_with_its_atom_put_in_its_element_eV": 1.31, "the_same_with_no_atom_moved_eV": 1.76, "element_as": "hcp Ru (space group P6_3/mmc)", "change_of_net_moment_muB": 0.0}, "ground_state": {"method": "r²SCAN", "program": "dft", "energy_above_hull_meV_per_atom": 72, "magnetic_order": "none"}, "notes_on_the_results": {"notes": ["Of the sites that DFT relaxed, the cheapest is Ru3.", "Relaxing moves the nearest atoms: 2 B by 0.20 Å inwards.", "A learned potential (PET-OMat) gave DFT its first guesses, and found no other low minimum by pushing the atoms around this vacancy. Also relaxed: Ru1, 0.04 eV higher (its largest move is B's 0.21 Å); Ru2, 0.38 eV higher (its largest move is B's 0.18 Å). Part of that comparison is only on the relaxation's coarser k-points.", "The crystal lies above a mixture that has elemental Ru, so Ru's chemical potential in it may be above the element's, which would raise the energy by as much."]}, "run_times": {"this_property": ["The learned potential PET-OMat, relaxations of a supercell with a vacancy (59 atoms, 3 defect positions): 34 s on 16 vCPUs (AMD EPYC).", "r²SCAN relaxation in a fixed cell, 4 runs (3×3×3 k-mesh): from 31 s (59 atoms, 5 steps) to 58 s (59 atoms, 6 steps) on 16 vCPUs (AMD EPYC), summing to 3.3 min.", "r²SCAN single point, 12 runs: from 15 s (59 atoms, 3×3×3 k-mesh) to 4.6 min (59 atoms, 256 k-points) on 16 vCPUs (AMD EPYC), summing to 16 min.", "r²SCAN single point (20 atoms, 81 k-points): 17 s on 4 vCPUs (AMD EPYC).", "Together these used 5.3 vCPU-hours.", "Its runs, timed or not, include those on the perfect crystal, but not any shared ones behind its element's energy."]}}